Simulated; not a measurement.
{"material": "amorphous Si₈₄Zr₁₆ oxynitride with 29% N", "family": "silicate glasses and oxynitrides", "design": {"base": "Si", "second": "Zr", "second_percent": 16, "third": null, "third_percent": 0, "fourth": null, "fourth_percent": 0, "nitrogen": 29}, "nominal_atomic_percent": {"N": 18.44, "O": 45.15, "Si": 30.58, "Zr": 5.83}, "method": "One cell of this glass, which learned potentials quenched from the melt and DFT then relaxed. One cell's values scatter about the glass's. Springs kept the hot anions from pairing. So fast a quench leaves more disorder than a real glass has, and the composition may really crystallise or unmix. VASP then calculated the cells in r²SCAN+rVV10 at one k-point, without spin. A learned potential proposes how the ions follow a strain or a field, and directions in which it slides are pinned. That can leave one cell's modulus a fifth too high. The moduli are Voigt's averages, an upper bound. Neighbours are counted within 1.32 times the cation's usual distance to its three nearest anions, and their means are over the cations. The mean bond length averages each kind of bond's median. The formation energy is from the elements' crystals and molecules, with no correction. The electrons' responses are plain r²SCAN's. The spectrum is of independent electrons on a finer mesh, with the empty bands raised by HSE06's shift. Tauc's line is fitted where α is 30,000 to 200,000 per cm, and no gap is given where it ends well below the cells' lowest transitions. The index is at 633 nm, from ε∞ in a finite field, with that spectrum's dispersion.", "check_against_measurements": {"summary": "Against measurements on dense films and bulk glasses of oxides and oxynitrides, this method's mean error, and its root-mean-square error in a change, were: density 1% low and 5% (45 cases); Young's modulus 18% low and 21% (29 cases); index 1% high and 3% (34 cases); dielectric constant κ 3% low and 37% (76 cases); Tauc gap 13% low and 23% (31 cases, and 1 with no value). Over amorphous materials of all sorts, they were 1% high and 2% for 50 bond lengths, and 1% high and 13% for 53 coordination numbers. No formation energy or thermal conductivity was compared.", "properties": {"density": {"bar": "met", "least_change_taken_as_resolved": "12%"}, "Young's modulus": {"bar": "missed, with an error in a change of 21% (23% among films), against a bar of 11% and 64% for predicting no change", "least_change_taken_as_resolved": "26%"}, "refractive index": {"bar": "missed, with an error in a change of 4.1% among films, against a bar of 3.5% and 19% for predicting no change", "least_change_taken_as_resolved": "7%"}, "dielectric constant κ": {"bar": "missed, with an error in a change of 37% (45% among films), against a bar of 15% and 90% for predicting no change", "least_change_taken_as_resolved": "57%"}, "Tauc gap": {"bar": "missed, with an error in a change of 23%, against a bar of 9% and 39% for predicting no change", "least_change_taken_as_resolved": "26%"}, "mean bond length": {"bar": "missed, with an error in a change of 2.7% among films, against a bar of 2% and 22% for predicting no change", "least_change_taken_as_resolved": "4%"}, "mean coordination number": {"bar": "missed, with an error in a change of 13% (15% among films), against a bar of 10% and 69% for predicting no change", "least_change_taken_as_resolved": "17%"}}}, "atoms_in_the_cell": {"N": 18, "O": 45, "Si": 30, "Zr": 6}, "density_g_per_cm3": 2.993, "youngs_modulus_gpa": 101.798, "mean_coordination": 4.194, "mean_bond_length_angstrom": 1.747, "formation_energy_ev_per_atom": -2.42, "static_dielectric_constant": 7.651, "refractive_index": 1.758, "bulk_modulus_gpa": 81.013, "shear_modulus_gpa": 39.439, "electronic_dielectric_constant": 3.013, "hse06_gap_between_levels_at_gamma_ev": 4.347, "failures": [], "structure_from_the_learned_potential": {"cubic_cell_side_angstrom": 10.955, "positions_angstrom": {"N": [[2.908, 8.163, 5.829], [8.585, 1.109, 2.268], [6.315, 0.472, 7.503], [2.431, 4.548, 5.234], [10.05, 7.895, 10.877], [3.336, 1.806, 4.68], [0.142, 3.6, 7.912], [10.527, 8.031, 8.131], [3.518, 1.151, 1.771], [4.795, 3.81, 6.1], [4.606, 3.642, 0.221], [7.752, 1.082, 5.211], [1.974, 6.299, 7.724], [9.69, 2.582, 10.128], [6.463, 5.345, 10.903], [3.722, 8.068, 8.766], [1.131, 3.317, 0.467], [10.691, 8.806, 5.04]], "O": [[3.657, 0.077, 6.897], [7.145, 5.281, 6.119], [5.337, 8.879, 6.919], [10.911, 0.182, 3.381], [8.033, 7.48, 7.087], [1.165, 1.466, 9.505], [3.762, 5.612, 9.649], [6.184, 10.788, 1.126], [4.289, 3.508, 3.248], [4.565, 1.283, 9.663], [4.716, 6.278, 6.91], [8.693, 3.995, 8.033], [0.1, 0.838, 0.879], [2.714, 3.285, 8.744], [1.779, 1.88, 6.824], [2.831, 6.726, 3.547], [8.638, 9.966, 6.91], [1.484, 10.784, 5.443], [8.494, 9.659, 1.001], [5.694, 7.94, 0.006], [8.002, 6.999, 1.339], [5.649, 6.34, 2.167], [4.3, 8.925, 3.282], [7.273, 3.841, 3.028], [7.269, 1.151, 9.905], [5.663, 4.447, 8.441], [1.416, 7.011, 10.14], [9.591, 3.278, 5.407], [10.427, 2.82, 2.6], [9.823, 5.623, 6.523], [5.624, 9.94, 9.436], [7.213, 10.074, 3.325], [8.872, 1.356, 7.824], [1.829, 9.202, 3.438], [1.328, 4.732, 2.768], [10.199, 5.542, 9.611], [8.181, 8.838, 9.28], [10.254, 7.601, 2.563], [8.764, 6.833, 4.581], [5.409, 10.562, 5.109], [5.73, 1.326, 3.335], [9.599, 10.802, 9.917], [3.613, 9.407, 0.139], [10.165, 5.309, 1.35], [0.487, 6.399, 4.668]], "Si": [[0.292, 4.092, 1.718], [5.919, 0.554, 9.191], [10.81, 7.094, 9.586], [9.891, 4.017, 9.155], [8.893, 8.643, 7.824], [4.666, 8.808, 10.01], [7.917, 0.493, 6.819], [2.698, 6.77, 9.198], [0.681, 9.999, 4.285], [6.484, 6.781, 0.805], [9.61, 6.883, 1.259], [8.401, 6.311, 6.075], [5.169, 10.475, 6.684], [5.761, 4.928, 6.866], [5.178, 4.765, 10.002], [1.379, 2.496, 8.234], [3.729, 3.505, 4.865], [4.105, 7.85, 7.051], [0.247, 2.055, 10.766], [8.824, 1.225, 9.451], [9.823, 3.992, 6.802], [7.627, 10.704, 1.866], [2.62, 0.853, 5.912], [10.268, 1.135, 2.246], [6.593, 0.269, 4.287], [9.122, 9.323, 10.523], [4.152, 1.799, 3.169], [10.199, 7.475, 4.143], [3.05, 8.27, 4.069], [1.804, 5.573, 4.039]], "Zr": [[3.284, 2.252, 10.866], [4.407, 10.193, 1.733], [3.068, 4.671, 7.279], [8.47, 2.599, 3.865], [5.767, 4.42, 1.855], [0.9, 7.591, 6.508]]}}, "structure_relaxed_by_dft": {"cubic_cell_side_angstrom": 10.943, "positions_angstrom": {"N": [[2.908, 8.146, 5.823], [8.577, 1.11, 2.253], [6.309, 0.477, 7.489], [2.433, 4.545, 5.227], [10.038, 7.888, 10.863], [3.332, 1.792, 4.66], [0.139, 3.591, 7.911], [10.512, 8.019, 8.121], [3.526, 1.123, 1.759], [4.796, 3.795, 6.076], [4.607, 3.623, 0.224], [7.747, 1.08, 5.202], [1.986, 6.286, 7.711], [9.671, 2.578, 10.123], [6.438, 5.353, 10.887], [3.728, 8.05, 8.745], [1.127, 3.305, 0.459], [10.688, 8.78, 5.039]], "O": [[3.644, 0.064, 6.897], [7.146, 5.26, 6.106], [5.345, 8.867, 6.898], [10.888, 0.186, 3.404], [8.019, 7.472, 7.07], [1.15, 1.451, 9.481], [3.747, 5.612, 9.665], [6.166, 10.782, 1.12], [4.271, 3.501, 3.227], [4.549, 1.287, 9.632], [4.713, 6.264, 6.887], [8.679, 4.006, 8.021], [0.113, 0.824, 0.883], [2.704, 3.305, 8.79], [1.858, 1.955, 6.819], [2.812, 6.726, 3.529], [8.635, 9.954, 6.901], [1.446, 10.8, 5.487], [8.475, 9.644, 1.0], [5.676, 7.965, 0.039], [7.998, 6.986, 1.334], [5.656, 6.341, 2.179], [4.317, 8.897, 3.291], [7.268, 3.852, 3.039], [7.252, 1.163, 9.898], [5.615, 4.443, 8.424], [1.414, 7.014, 10.131], [9.599, 3.273, 5.399], [10.421, 2.812, 2.591], [9.825, 5.629, 6.513], [5.607, 9.935, 9.419], [7.194, 10.058, 3.316], [8.861, 1.36, 7.814], [1.85, 9.233, 3.46], [1.336, 4.716, 2.758], [10.194, 5.532, 9.609], [8.166, 8.823, 9.27], [10.261, 7.598, 2.55], [8.752, 6.82, 4.56], [5.384, 10.569, 5.094], [5.748, 1.35, 3.33], [9.584, 10.791, 9.905], [3.571, 9.391, 0.118], [10.152, 5.295, 1.356], [0.478, 6.375, 4.655]], "Si": [[0.295, 4.08, 1.713], [5.91, 0.56, 9.173], [10.797, 7.088, 9.575], [9.873, 4.011, 9.154], [8.883, 8.629, 7.813], [4.651, 8.803, 9.991], [7.913, 0.491, 6.806], [2.692, 6.764, 9.191], [0.677, 9.996, 4.313], [6.476, 6.785, 0.806], [9.606, 6.873, 1.253], [8.39, 6.304, 6.057], [5.161, 10.464, 6.672], [5.753, 4.912, 6.844], [5.156, 4.759, 9.996], [1.387, 2.504, 8.238], [3.721, 3.491, 4.848], [4.11, 7.839, 7.034], [0.242, 2.042, 10.754], [8.808, 1.226, 9.44], [9.823, 3.992, 6.794], [7.612, 10.695, 1.858], [2.623, 0.86, 5.907], [10.26, 1.122, 2.249], [6.582, 0.269, 4.281], [9.109, 9.311, 10.512], [4.154, 1.781, 3.153], [10.189, 7.465, 4.127], [3.053, 8.262, 4.075], [1.804, 5.558, 4.031]], "Zr": [[3.283, 2.237, 10.86], [4.394, 10.14, 1.719], [3.074, 4.65, 7.277], [8.465, 2.599, 3.865], [5.76, 4.421, 1.864], [0.893, 7.553, 6.502]]}}, "run_times": ["melt and quench on the learned potential PET-MAD-S 1.6, 6 runs (96 to 99 atoms): 6,480 to 7,630 s each on 4 vCPUs (AMD EPYC).", "r²SCAN+rVV10 relaxation in VASP, 6 runs (96 to 99 atoms): 170 to 270 s each on 16 vCPUs (AMD EPYC, Intel Xeon).", "r²SCAN response to a field in VASP, 4 runs (96 to 99 atoms): 955 to 1,835 s each on 16 vCPUs (AMD EPYC).", "r²SCAN+rVV10 force constants in VASP, 4 runs (96 to 99 atoms): 375 to 426 s each on 16 vCPUs (AMD EPYC, Intel Xeon).", "r²SCAN+rVV10 elastic constants in VASP, 6 runs (96 to 99 atoms): 556 to 1,117 s each on 16 vCPUs (AMD EPYC, Intel Xeon).", "HSE06 levels in VASP, 4 runs (96 to 99 atoms): 94 to 175 s each on 16 vCPUs (AMD EPYC, Intel Xeon).", "r²SCAN optical spectrum in VASP, 4 runs (96 to 99 atoms): 395 to 665 s each on 16 vCPUs (AMD EPYC, Intel Xeon)."]}